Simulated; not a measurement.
{"formula": "C6H16Ag2Cl4N2", "space_group": "P2_1/c", "property": "relaxed structure and formation energy", "method": {"name": "r²SCAN+rVV10", "program": "dft", "known_error": "On molecular and organic crystals with hydrogen in our tests, none with a Hubbard U, it put 14 formation energies 0.1 eV per atom below their measured enthalpies, and made volumes 5% too small, on average. Its competing phases and elements may have used any of our builds. Put on one zero, their energies agreed within 0.13 meV per atom in nine of ten, but about one magnetic run in fifty ended in another state."}, "notes": ["The hull is built from a list of measured and predicted phases of these elements, in the same method. Most of those were relaxed by a learned potential and then loosely by DFT, which in a few left the potential's cell as it was.", "In our tests the cohesive energies of 22 transition metals missed by 0.4 eV per atom on average, and a compound carries its elements' errors in proportion.", "The formation energy leaves out zero-point energy, which matters with so much hydrogen, and in our tests those of compounds rich in N–H bonds lay 0.06 to 0.19 eV per atom below their measured enthalpies.", "An organic compound can lie far above the hull and still keep, since its bonds change only over high barriers.", "The groups are judged by their atoms' distances, and leave out bonds to metals.", "A label such as C1 counts that element's sites, in the structure's order.", "The formation energy is relative to fcc Ag, graphite, N₂ molecules, H₂ molecules and Cl₂ molecules.", "Our list of phases has no other structure of this formula, so none was compared.", "r²SCAN+rVV10 puts Cu's and Ag's filled d levels too high, so such a compound's gap is typically 0.6 to 1.1 eV too narrow, and can close."], "structure": {"cell": {"a": 7.626, "b": 7.679, "c": 12.455, "beta": 119.13}, "sites": [["Ag", "4e", 0.0181, 0.0416, 0.3902], ["C", "4e", 0.2584, 0.0682, 0.1151], ["C", "4e", 0.4175, 0.0068, 0.0847], ["C", "4e", 0.4661, 0.6573, 0.4283], ["N", "4e", 0.3198, 0.5947, 0.4666], ["H", "4e", 0.1504, 0.1535, 0.0427], ["H", "4e", 0.1798, 0.5422, 0.6275], ["H", "4e", 0.21, 0.5184, 0.3977], ["H", "4e", 0.2542, 0.7035, 0.4812], ["H", "4e", 0.3278, 0.1415, 0.2007], ["H", "4e", 0.3822, 0.7241, 0.3405], ["H", "4e", 0.4351, 0.2509, 0.0026], ["H", "4e", 0.4795, 0.0843, 0.8455], ["Cl", "4e", 0.0516, 0.1971, 0.7751], ["Cl", "4e", 0.3112, 0.5619, 0.0946]], "relaxed_in": "r²SCAN+rVV10", "before_relaxation": {"source": "a measured one from the Crystallography Open Database", "space_group": "P2_1/c", "cell": {"a": 7.803, "b": 7.795, "c": 12.647, "beta": 119.12}, "sites": [["Ag", "4e", 0.0185, 0.0409, 0.3827], ["C", "4e", 0.2709, 0.0633, 0.1198], ["C", "4e", 0.4235, 0.0037, 0.0862], ["C", "4e", 0.4639, 0.6529, 0.4271], ["N", "4e", 0.3245, 0.5932, 0.4688], ["H", "4e", 0.18, 0.14, 0.0585], ["H", "4e", 0.201, 0.5343, 0.626], ["H", "4e", 0.2332, 0.5253, 0.4115], ["H", "4e", 0.2626, 0.6849, 0.4778], ["H", "4e", 0.3347, 0.122, 0.1961], ["H", "4e", 0.3914, 0.7109, 0.3498], ["H", "4e", 0.4445, 0.2343, 0.015], ["H", "4e", 0.4839, 0.073, 0.8503], ["Cl", "4e", 0.0554, 0.1944, 0.7789], ["Cl", "4e", 0.2913, 0.5649, 0.0865]]}}, "values": {"formation_energy_eV_per_atom": -0.377, "energy_above_hull_meV_per_atom": 81, "cohesive_energy_eV_per_atom": 3.87, "band_gap_eV": 3.41, "gap_is_direct": true, "least_direct_gap_eV": 3.41, "density_g_per_cm3": 2.47, "volume_Å3_per_atom": 10.62, "magnetic_order": "none", "covalent_groups_of_non_metals_per_formula_unit": {"C6H16N2": 1}, "dimensions_of_bonding": 2, "is_polar": false, "nearest_neighbours_Å": {"N–H": 1.04, "C–H": 1.09, "H–Cl": 2.18, "Ag–Cl": 2.55}, "neighbours": {"Ag": "4 Cl (1 at 2.55, 1 at 2.56 and 2 at 2.61 Å) and 1 Ag at 2.95 Å [AgCl₄ tetrahedron, angles 98 to 122°]", "C1": "3 H at 1.09 Å and 1 C at 1.51 Å", "C2": "1 H at 1.09 Å, 1 N at 1.50 Å and 2 C at 1.51 Å", "C3": "2 H at 1.09 Å (109° apart), 1 N at 1.49 Å and 1 C at 1.51 Å (N–C–C 111°)", "N": "2 H at 1.04 Å (110° apart) and 2 C at 1.49 and 1.50 Å (C–N–C 113°)", "H1, H2, H5, H6, H7 and H8": "1 C at 1.09 Å", "H3 and H4": "1 N at 1.04 Å, facing 1 Cl at 2.18 to 2.20 Å (N–H···Cl 144 to 163°)", "Cl1 and Cl2": "1 H at 2.18 to 2.20 Å (bonded to another atom) and 2 Ag at 2.55 to 2.61 Å (Ag–Cl–Ag 69 to 163°)"}, "lowest_mixture_of_other_formulas": [{"formula": "NH4Cl", "space_group": "P-43m", "share_of_atoms": 0.4, "formation_energy_eV_per_atom": -0.706, "structure_is_from": "the Materials Project"}, {"formula": "CH4", "space_group": "I-43m", "share_of_atoms": 0.333, "formation_energy_eV_per_atom": -0.258, "structure_is_from": "the Materials Project"}, {"formula": "AgCl", "space_group": "Fm-3m", "share_of_atoms": 0.133, "formation_energy_eV_per_atom": -0.673, "structure_is_from": "the Materials Project"}, {"formula": "C", "share_of_atoms": 0.133}], "energy_above_that_mixture_meV_per_atom": 81}, "measured": ["Measured at 293 K: a = 7.803 Å, b = 7.795 Å, c = 12.647 Å and β = 119.12° (Gautier et al., Dalton Transactions, 2022; COD 7710162). The relaxed volume is 5.2% smaller. In the measured cell, the relaxed fractional coordinates put every atom but H within 0.14 Å of its measured place, and every H within 0.25 Å. A measured place of H is often rough, above all where it was found with X-rays, which hardly see H and put it too near the atom that it is bonded to.", "Measured: volume 11.20 Å³/atom (293 K, diffraction)."], "notes_on_the_results": {"notes": ["DFT reaches this structure both by itself and after a learned potential has taken the relaxation's first steps. No distortion of lower symmetry was looked for, except any that an order of spins or orbitals brings, so the crystal may be unstable against one.", "Its volume ends 5% smaller than in the measured structure from which it began. The calculation leaves out thermal and zero-point expansion.", "Through its 4 Cl, Ag shares an edge with 1 Ag, and corners with 2 Ag (Ag–Cl–Ag 163°). That count leaves out C and N.", "The strongest bonds, judged by their lengths, form layers and separate C₆H₁₆N₂ groups, and the shortest contact between those is H–Cl at 2.18 Å. Between atoms other than H it is N–Cl at 3.10 Å.", "The relaxed crystal is itself among the listed phases, and the Materials Project or the COD lists a sample in its space group.", "No moments survive from a start with parallel spins.", "The band gap is direct, at Γ. The valence bands are as high at a point near k = (0.26, 0, −0.01), to within 0.01 eV. Here k is in the reciprocal axes of the conventional cell."]}, "run_times": {"relaxation_and_ground_state": ["The learned potential PET-MAD, first guess at the structure, which DFT may not use (60 atoms): 25 s on 4 vCPUs (Intel Xeon).", "r²SCAN+rVV10 single point, 2 runs (60 atoms, 18 k-points, spin-polarised): 13 to 19 s each on 16 vCPUs (AMD EPYC).", "r²SCAN+rVV10 relaxation, 4 runs (60 atoms): from 16 s (12 k-points, 6 steps) to 37 s (18 k-points, 10 steps) on 16 vCPUs, summing to 97 s.", "r²SCAN+rVV10 single point with band energies, 2 runs (60 atoms, 18 k-points): 15 s (bands at 22 k-points) and 25 s (bands at 69 k-points) on 16 vCPUs (AMD EPYC).", "Together these used 47 vCPU-minutes."]}}